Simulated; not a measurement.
{"formula": "Gd3CuSnS7", "space_group": "P6_3", "property": "band gap", "method": {"name": "HSE06, without phonons or spin–orbit coupling, but for the values that name the coupling", "program": "dft", "known_error": "In our tests on 80 compounds of Cu or Ag, HSE06 missed the measured gap by 0.35 eV on average, and was usually too narrow."}, "notes": ["HSE06's band edges were sought on its k-mesh, at points where the ground state's bands lie at or near their edges, and where its own levels pointed to a narrower gap. So a place that symmetry doesn't fix is usually taken from those bands, and is only rough.", "That is with the moments along c, and is only an estimate, since a magnet's band edges may be other states in the two methods.", "Coordinates of k are in the reciprocal axes of the conventional cell.", "The remaining notes are on the crystal's structure and ground state.", "r²SCAN can choose the wrong magnetic order, or give one to a crystal that really has none."], "caution": "The crystal's structure or ground state is in some doubt; see the notes after the results.", "values": {"band_gap_eV": 2.56, "gap_type": "direct", "valence_top_at": "near k = (0, 0, 0.35)", "conduction_bottom_at": "near k = (0, 0, 0.35)", "least_direct_gap_eV": 2.56, "band_gap_with_spin_orbit_eV": 2.56}, "structure": {"cell": {"a": 9.825, "c": 6.261}, "sites": [["Gd", "6c", 0.151, 0.3601, 0], ["Cu", "2a", 0, 0, 0.1086], ["Sn", "2b", "1/3", "2/3", 0.4331], ["S", "2b", "1/3", "2/3", 0.8132], ["S", "6c", 0.0836, 0.5622, 0.2573], ["S", "6c", 0.1133, 0.2588, 0.5777]], "relaxed_in": "r²SCAN", "starting_structure": "a calculated one from the Materials Project"}, "ground_state": {"method": "r²SCAN", "program": "dft", "energy_above_hull_meV_per_atom": 0, "band_gap_eV": 1.8, "band_gap_with_spin_orbit_eV": 1.8, "magnetic_order": "ferrimagnetic", "kind_of_order_is_decided_in_this_method": false}, "notes_on_the_results": {"notes": ["Both edges belong to the majority spin.", "Spin–orbit coupling doesn't change the gap in r²SCAN on this structure, and so is taken not to change HSE06's.", "The remaining notes are on the crystal's structure and ground state.", "The magnetic order is undecided, since the lowest states are too close to rank with confidence."]}, "run_times": {"this_property": ["HSE06 single point with band energies (24 atoms, 36 k-points, bands at 7 k-points, spin-polarised): 2.5 min on 32 vCPUs (AMD EPYC)."]}}